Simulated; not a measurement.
{"formula": "Y8P3NTe4", "space_group": "R-3m", "property": "orbital make-up of the electronic states", "method": {"name": "r²SCAN, with Löwdin's projections of the states", "program": "our DFT code", "known_error": "In our tests on 61 crystals, our DFT code and VASP agreed within 0.05 eV on a centre and 1 point on a share nine times in ten, but another choice of orbitals often changes a share by 10 to 60% of itself, and typically moves a centre by 0.1 eV, or by 0.3 for an early metal's d and 0.7 for a metal's p."}, "notes": ["Our DFT code projects the states on free atoms' orbitals, made orthogonal by Löwdin's method, and our own script averages over energy, so counts and shares are approximate.", "A shell's centre is the mean energy of the middle 80% of its filled states, over all its element's atoms, and its marks are the means around their 10% and 90% points. Its count includes its share of the bonds, so a formally empty shell has one too.", "What a shell has below the lowest energy that is counted, as in the 2s bands of N, O and F, is left out, so its count can be short.", "Energies are from the Fermi level, and states are counted down to −12 eV, or −17 for Te 5s. A shell may have gaps between its marks, so its centre is a mean and needn't be a level. Weight in a distant band can pull a mark far out, and the centre too.", "Densities of states are of both spins, and are converged to about 5%, except beside narrow peaks and in dips. Those at the Fermi level are averaged over about 0.1 eV, so beside a steep edge they take in its tail.", "The rest of the states lies in shells that aren't named, such as most elements' outer s, or in no orbital, as between the atoms. Most metals' empty p shells aren't projected on, so their neighbours' counts and shares take in part of that weight.", "The d shell of Y is wide enough to take in part of the neighbours' states, so its weight in the filled states and at the Fermi level can be too high.", "These states are calculated without spin–orbit coupling, which would split Te 5p."], "values": {"filled_shells": {"Y 4d": {"electrons_per_atom": 1.9, "centre_eV": -3.11, "lower_mark_eV": -7.1, "upper_mark_eV": -0.3}, "P 3p": {"electrons_per_atom": 3.9, "centre_eV": -3.34, "lower_mark_eV": -4.7, "upper_mark_eV": -2.5}, "N 2p": {"electrons_per_atom": 4.2, "centre_eV": -3.55, "lower_mark_eV": -4.4, "upper_mark_eV": -3.1}, "Te 5s": {"electrons_per_atom": 1.6, "centre_eV": -12.18, "lower_mark_eV": -12.7, "upper_mark_eV": -11.2}, "Te 5p": {"electrons_per_atom": 4.6, "centre_eV": -3.75, "lower_mark_eV": -5.2, "upper_mark_eV": -2.2}}, "states_at_the_fermi_level_per_eV_per_atom": 0.36, "mean_states_per_eV_per_atom_in_ranges_from_the_fermi_level": {"−1.5 to 0 eV": 0.17, "−0.3 to 0 eV": 0.36, "0 to 0.3 eV": 0.34, "0 to 1.5 eV": 0.45}, "shares_at_the_fermi_level_percent": {"Y 4d": 84, "Te 5p": 6, "P 3p": 3, "N 2p": 1, "the rest": 5}, "states_at_the_fermi_level_per_eV_per_atom_of_its_element": {"Y 4d": 0.61, "P 3p": 0.064, "N 2p": 0.053, "Te 5s": 0.005, "Te 5p": 0.083}}, "structure": {"cell": {"a": 8.084, "c": 21.01}, "sites": [["Y", "6c", 0, 0, 0.2365], ["Y", "18h", 0.1565, 0.8435, 0.5665], ["P", "9d", 0.5, 0, 0.5], ["N", "3b", 0, 0, 0.5], ["Te", "3a", 0, 0, 0], ["Te", "9e", 0.5, 0, 0]], "relaxed_in": "r²SCAN", "starting_structure": "a calculated one from the Alexandria database"}, "ground_state": {"method": "r²SCAN", "program": "our DFT code", "energy_above_hull_meV_per_atom": 88, "magnetic_order": "none"}, "notes_on_the_results": {"notes": ["Within 1.5 eV of the Fermi level the density of states, per eV and atom and averaged over about 0.1 eV, is highest (0.67) at +1.00 eV. Within 1.5 eV of the Fermi level it is lowest (0.024) at −1.25 eV."]}, "run_times": {"this_property": ["Our DFT code, r²SCAN single point with density of states (16 atoms, 6×6×6 k-mesh, 10×10×10 k-mesh for the density of states): 62 s on 16 vCPUs (Intel Xeon)."]}}